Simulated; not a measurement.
{"material": "amorphous SiO₂/largely crystalline HfO₂ with an oxide layer of 50% La and 50% Lu, at 10.9×10¹⁴ cations/cm²", "family": "thinner and thicker dipole layers between amorphous silica and largely crystalline hafnia", "design": {"dopant": "La", "codopant": "Lu", "share": 50, "cations": 12}, "added_cations_1e14_per_cm2": {"La": 5.44, "Lu": 5.44}, "method": "Learned potentials made this structure. NEP89 quenched the two films, and PET-MAD relaxed them, and then, with every mass set to 25 u, melted the middle of the stack at 5000 K, held it at 3200 K for 4.5 ps, cooled it to 1400 K in 9 ps and then to 100 K, and relaxed it. r²SCAN at 500 eV (PAW, Γ point, dipole correction) then relaxed it for up to 12 steps, towards 0.12 eV/Å. Atoms tagged 0 stayed where the potentials put them, and those tagged 2 moved as one body. The undoped stacks' and crystalline oxides' values were calculated beforehand in the DFT code, with the same PAW files. A threshold shift is the vacuum step of a blank, which is the same stack with a layer of HfO₂, less this stack's. The blank's layer has as many cations as this one. What HSE06 adds to the blank is taken from a blank with eight. No cell was tested for whether bonds still join the silica to the hafnia.", "check_against_measurements": "At this dose the method failed its check. With La, Al and Y, mean shifts from the blank were 0.37 V off, where predicting no shift gives 0.29, though the three came out in the measured order. From the stack with no layer, which wasn't the check's zero, they were 0.20 V off. The measured values were interpolated or scaled from other doses, and the other elements and quantities are unchecked at this one. Measured with La alone, in other stacks: −55 mV for each 10¹⁴/cm² (Suarez-Segovia et al., IEEE Electron Device Letters), and −0.35 V from a cap of unknown dose (Sato et al., VLSI Symposium 2008). No measured shift was compared for Lu.", "limits": "There is no silicon channel, gate metal or fixed charge, and the layer was put at the interface by hand. The potentials have no explicit long-range electrostatics. PET-MAD's energies favour large dipoles more than r²SCAN's do, so it probably exaggerates differences between layers. The slab's free faces can set its gap. The melt's height is fixed by an assumed volume for each oxide, which the added thickness mostly repeats.", "note": "This is one small glass. Its step scatters from glass to glass by 0.6 to 1.2 V, depending on the layer, so only the mean of many is a prediction. A state's shares are as the DFT code divides it among the atoms, and another division would give other shares.", "zero_of_the_shifts": "The blank only adds HfO₂ to HfO₂, which should shift nothing, yet its vacuum step lies 0.41 ± 0.05 V from that of the stack with no layer, for an unknown cause. So the zero of these shifts is unsure by about that much, and those from the blank were mostly more negative than the measured ones.", "threshold_shift_of_all_cells_V": {"mean": -0.626, "standard_error": 0.07, "cells": 127, "mean_from_the_stack_with_no_layer": -0.213}, "r2SCAN": {"vacuum_step_hafnia_less_silica_eV": -1.433, "slab_gap_eV": 3.912, "highest_filled_state_shares": {"O": 0.91, "Si": 0.02, "Hf": 0.01, "La": 0.04, "Lu": 0.01}, "lowest_empty_state_shares": {"O": 0.4, "Si": 0.0, "Hf": 0.6, "La": 0.0, "Lu": 0.0}, "threshold_shift_V": -0.24, "largest_force_left_eV_per_angstrom": 0.089, "dopants": {"La": {"effective_coordination_number": 5.31, "oxygen_bond_angstrom": 2.405, "share_of_its_oxygens_on_Si": 0.67, "share_of_its_oxygens_on_Hf": 0.43}, "Lu": {"effective_coordination_number": 5.49, "oxygen_bond_angstrom": 2.221, "share_of_its_oxygens_on_Si": 0.52, "share_of_its_oxygens_on_Hf": 0.52}}, "Si_O_Si_bridges": 36, "oxygens_on_one_Si": 24, "O_O_bonds": 0}, "structure_from_the_learned_potentials": {"cell_angstrom": [10.5, 10.5, 31.0], "elements": "O O O O O Si Si O Si Si Si Si O O O O O O Si O O O Si O Si Si O Si Si O O O O O O Si O O O O Si O O O O Si Si Si O O O Si Si Si O O O O O O O Si O O O Si O O Si Si O O Hf O O O Hf Hf O O O O Hf O O Hf O O Hf O Hf O O O Hf O O O O O Hf Hf O O O O O O O Hf O O O O O O O Hf Hf Hf Hf O O O O O Hf O O Hf Hf O O Hf Hf O O Hf Hf O Hf Hf O O O O O O La O O O Lu O Lu O O La O O O O La La Lu O La Lu O Lu La Lu O O", "tags": "000111011101001011000011101100111010001100010100101011000010011110001111122112112121112111222211122221122222211211121122211122222212112112111221111111111111111111111111111111", "positions_angstrom": [[0.65, 7.372, 8.824], [7.923, 1.244, 9.053], [8.606, 9.774, 6.04], [3.267, 10.41, 15.324], [10.288, 9.878, 17.077], [9.994, 6.251, 11.104], [7.054, 9.508, 6.482], [9.657, 6.356, 12.707], [7.941, 4.979, 9.116], [5.109, 5.825, 14.518], [3.577, 5.791, 7.415], [9.868, 0.246, 15.711], [9.646, 9.429, 8.347], [1.666, 3.479, 5.488], [9.86, 9.933, 14.344], [0.365, 2.667, 7.586], [1.092, 6.007, 10.959], [5.14, 9.758, 12.625], [6.63, 6.561, 7.218], [2.725, 1.775, 7.109], [2.504, 6.864, 6.816], [7.392, 6.573, 8.662], [3.1, 9.931, 16.87], [3.169, 10.314, 10.972], [5.874, 2.946, 13.79], [6.426, 0.661, 8.79], [5.6, 0.433, 10.189], [1.129, 2.938, 11.915], [10.016, 9.482, 6.779], [9.395, 3.806, 5.715], [6.846, 4.407, 10.139], [9.27, 5.166, 10.046], [6.526, 9.209, 14.719], [0.58, 0.2, 6.596], [6.419, 2.456, 15.292], [1.262, 1.297, 7.599], [8.175, 3.65, 8.028], [7.003, 2.709, 5.789], [1.956, 3.622, 10.669], [3.584, 5.416, 14.893], [0.353, 3.848, 6.439], [1.536, 0.612, 9.028], [5.041, 6.431, 7.506], [4.925, 8.338, 10.436], [3.737, 4.37, 6.669], [5.946, 8.53, 13.372], [5.783, 1.675, 6.098], [3.136, 2.977, 6.104], [1.099, 1.336, 11.563], [4.432, 2.27, 5.371], [9.784, 5.701, 17.562], [7.929, 3.869, 6.441], [2.42, 5.18, 10.422], [1.671, 0.196, 10.573], [6.676, 9.743, 8.055], [6.801, 7.912, 6.313], [5.627, 1.62, 7.732], [6.175, 0.134, 5.656], [7.191, 7.946, 12.543], [0.434, 5.36, 7.056], [0.163, 8.031, 6.363], [10.316, 8.56, 9.557], [0.67, 9.42, 10.631], [6.87, 2.433, 12.653], [4.995, 7.179, 13.538], [0.928, 6.899, 7.269], [2.892, 5.455, 8.846], [7.207, 5.324, 6.331], [4.71, 9.807, 10.998], [2.552, 5.684, 16.134], [1.701, 3.273, 13.4], [9.386, 7.683, 10.551], [0.417, 1.206, 18.256], [1.488, 0.146, 23.616], [10.233, 8.251, 25.626], [8.601, 5.553, 20.111], [10.197, 4.502, 19.004], [3.236, 1.562, 24.1], [10.112, 6.714, 21.987], [9.256, 8.039, 19.002], [6.737, 0.192, 25.571], [4.07, 2.618, 17.432], [10.234, 6.811, 24.103], [7.194, 4.2, 17.776], [6.12, 6.12, 15.678], [8.62, 4.44, 21.734], [4.984, 7.925, 23.813], [8.415, 2.752, 20.645], [1.507, 6.074, 21.333], [2.682, 4.191, 21.268], [4.985, 9.398, 25.201], [8.496, 5.397, 23.617], [3.235, 0.193, 25.573], [8.482, 7.923, 23.815], [1.305, 9.851, 21.577], [2.907, 1.359, 22.042], [8.717, 4.132, 15.299], [6.731, 8.251, 25.629], [4.984, 2.676, 23.809], [6.736, 5.441, 25.572], [4.985, 4.148, 25.2], [1.522, 2.495, 21.197], [8.941, 7.57, 15.89], [10.238, 5.442, 25.576], [3.235, 5.443, 25.574], [3.236, 8.253, 25.627], [8.496, 0.145, 23.617], [1.487, 5.395, 23.617], [10.237, 0.191, 25.574], [8.028, 2.87, 16.547], [1.359, 0.615, 20.07], [8.485, 2.674, 23.814], [0.123, 4.192, 21.265], [6.771, 7.665, 21.906], [9.867, 9.418, 21.544], [1.484, 7.924, 23.816], [4.678, 9.888, 20.249], [4.497, 1.21, 18.798], [3.233, 6.813, 24.102], [6.732, 6.812, 24.103], [1.485, 9.398, 25.202], [2.481, 8.552, 17.371], [6.743, 0.992, 21.986], [4.537, 2.817, 20.045], [4.99, 0.149, 23.616], [10.237, 3.001, 25.624], [8.485, 9.397, 25.202], [6.733, 3.002, 25.626], [1.488, 2.674, 23.812], [1.487, 4.147, 25.201], [8.693, 7.808, 20.862], [3.237, 3.002, 25.626], [10.387, 1.504, 22.041], [4.576, 4.807, 21.576], [6.734, 1.564, 24.101], [1.358, 5.701, 19.363], [1.338, 2.959, 19.152], [8.488, 4.147, 25.201], [5.879, 9.638, 21.742], [7.511, 9.59, 20.505], [8.662, 0.734, 21.186], [10.236, 1.56, 24.1], [4.986, 5.398, 23.615], [1.81, 8.126, 20.862], [3.67, 5.543, 11.326], [4.734, 10.088, 17.314], [10.095, 3.444, 12.041], [4.77, 5.437, 19.729], [2.61, 2.313, 15.347], [4.512, 2.038, 13.885], [8.359, 0.794, 16.155], [6.566, 4.319, 21.637], [5.378, 0.443, 15.155], [6.505, 7.71, 18.234], [0.221, 7.656, 17.279], [1.868, 4.231, 16.488], [9.633, 2.837, 17.912], [7.756, 9.704, 18.054], [5.638, 4.571, 13.575], [2.431, 0.666, 17.713], [9.308, 0.58, 19.291], [0.393, 1.5, 15.938], [4.348, 7.66, 18.865], [0.035, 4.811, 14.334], [8.865, 8.153, 13.901], [3.424, 6.497, 22.012], [5.68, 6.34, 11.109], [6.598, 3.369, 19.596], [6.453, 1.42, 18.565], [3.169, 4.195, 18.638], [8.224, 2.5, 10.914], [7.634, 6.262, 17.114], [1.31, 6.595, 15.648], [3.441, 6.01, 17.438]]}, "structure_after_r2SCAN": {"cell_angstrom": [10.5, 10.5, 31.0], "elements": "O O O O O Si Si O Si Si Si Si O O O O O O Si O O O Si O Si Si O Si Si O O O O O O Si O O O O Si O O O O Si Si Si O O O Si Si Si O O O O O O O Si O O O Si O O Si Si O O Hf O O O Hf Hf O O O O Hf O O Hf O O Hf O Hf O O O Hf O O O O O Hf Hf O O O O O O O Hf O O O O O O O Hf Hf Hf Hf O O O O O Hf O O Hf Hf O O Hf Hf O O Hf Hf O Hf Hf O O O O O O La O O O Lu O Lu O O La O O O O La La Lu O La Lu O Lu La Lu O O", "tags": "000111011101001011000011101100111010001100010100101011000010011110001111122112112121112111222211122221122222211211121122211122222212112112111221111111111111111111111111111111", "positions_angstrom": [[0.65, 7.372, 8.824], [7.923, 1.244, 9.053], [8.606, 9.774, 6.04], [3.245, 10.194, 14.854], [10.314, 9.744, 16.554], [9.986, 6.203, 11.053], [7.054, 9.508, 6.482], [9.586, 6.237, 12.624], [7.944, 4.964, 9.105], [5.108, 5.588, 14.132], [3.577, 5.791, 7.415], [9.869, 0.134, 15.2], [9.646, 9.429, 8.347], [1.666, 3.479, 5.488], [9.817, 9.828, 13.831], [0.365, 2.667, 7.586], [1.083, 5.985, 10.93], [5.105, 9.593, 12.477], [6.63, 6.561, 7.218], [2.725, 1.775, 7.109], [2.504, 6.864, 6.816], [7.392, 6.573, 8.662], [3.109, 9.767, 16.411], [3.112, 10.448, 11.036], [5.795, 2.734, 13.479], [6.426, 0.661, 8.79], [5.55, 0.413, 10.145], [1.042, 2.947, 11.807], [10.016, 9.482, 6.779], [9.395, 3.806, 5.715], [6.842, 4.41, 10.115], [9.303, 5.162, 9.954], [6.594, 8.902, 14.373], [0.58, 0.2, 6.596], [6.169, 2.233, 15.03], [1.262, 1.297, 7.599], [8.175, 3.65, 8.028], [7.003, 2.709, 5.789], [1.812, 3.559, 10.493], [3.63, 5.088, 14.566], [0.353, 3.848, 6.439], [1.536, 0.612, 9.028], [5.041, 6.431, 7.506], [4.637, 8.376, 10.21], [3.737, 4.37, 6.669], [5.892, 8.254, 13.066], [5.783, 1.675, 6.098], [3.136, 2.977, 6.104], [0.921, 1.339, 11.508], [4.432, 2.27, 5.371], [9.841, 5.486, 16.962], [7.929, 3.869, 6.441], [2.353, 5.099, 10.39], [1.609, 0.216, 10.578], [6.676, 9.743, 8.055], [6.801, 7.912, 6.313], [5.627, 1.62, 7.732], [6.175, 0.134, 5.656], [7.044, 7.699, 12.11], [0.434, 5.36, 7.056], [0.163, 8.031, 6.363], [10.316, 8.552, 9.555], [0.684, 9.394, 10.62], [6.887, 2.042, 12.544], [4.876, 6.973, 13.217], [0.928, 6.899, 7.269], [2.892, 5.455, 8.846], [7.207, 5.324, 6.331], [4.59, 9.81, 10.878], [2.587, 5.511, 15.748], [1.687, 3.313, 13.231], [9.398, 7.672, 10.558], [0.397, 1.052, 17.739], [1.486, -0.072, 23.124], [10.23, 8.033, 25.134], [8.637, 5.369, 19.567], [10.196, 4.323, 18.462], [3.233, 1.344, 23.607], [10.091, 6.501, 21.491], [9.301, 7.862, 18.505], [6.735, -0.026, 25.078], [4.057, 2.525, 17.042], [10.231, 6.593, 23.61], [7.158, 4.064, 17.415], [6.13, 5.98, 15.255], [8.653, 4.304, 21.223], [4.982, 7.707, 23.32], [8.45, 2.584, 20.172], [1.5, 5.889, 20.842], [2.685, 3.998, 20.728], [4.983, 9.18, 24.708], [8.494, 5.179, 23.124], [3.233, -0.025, 25.08], [8.48, 7.705, 23.322], [1.33, 9.703, 21.067], [2.865, 1.122, 21.541], [8.439, 3.922, 14.937], [6.729, 8.033, 25.136], [4.982, 2.458, 23.316], [6.734, 5.223, 25.079], [4.983, 3.93, 24.707], [1.506, 2.311, 20.686], [8.945, 7.479, 15.534], [10.236, 5.224, 25.084], [3.233, 5.225, 25.082], [3.234, 8.035, 25.134], [8.494, -0.073, 23.124], [1.485, 5.177, 23.124], [10.235, -0.027, 25.082], [7.834, 2.637, 16.189], [1.344, 0.438, 19.541], [8.483, 2.456, 23.322], [0.142, 3.991, 20.792], [6.782, 7.486, 21.412], [9.885, 9.234, 21.03], [1.482, 7.706, 23.323], [4.7, 9.721, 19.764], [4.521, 1.061, 18.296], [3.231, 6.595, 23.609], [6.73, 6.594, 23.61], [1.483, 9.18, 24.709], [2.484, 8.414, 16.978], [6.76, 0.813, 21.49], [4.563, 2.595, 19.639], [4.988, -0.069, 23.123], [10.235, 2.783, 25.131], [8.483, 9.179, 24.709], [6.731, 2.784, 25.133], [1.486, 2.456, 23.32], [1.485, 3.929, 24.709], [8.706, 7.654, 20.346], [3.235, 2.784, 25.133], [10.399, 1.285, 21.546], [4.585, 4.598, 21.102], [6.732, 1.346, 23.608], [1.334, 5.552, 18.887], [1.304, 2.796, 18.662], [8.486, 3.929, 24.708], [5.906, 9.461, 21.241], [7.524, 9.411, 19.993], [8.68, 0.557, 20.652], [10.234, 1.342, 23.607], [4.984, 5.18, 23.122], [1.83, 7.955, 20.399], [3.603, 5.329, 11.323], [4.739, 9.917, 16.845], [10.035, 3.493, 11.988], [4.795, 5.264, 19.295], [2.66, 2.184, 15.007], [4.414, 1.872, 13.399], [8.356, 0.64, 15.658], [6.597, 4.164, 21.184], [5.33, 0.178, 14.549], [6.538, 7.541, 17.79], [0.265, 7.536, 16.841], [1.834, 4.111, 16.174], [9.599, 2.67, 17.399], [7.758, 9.511, 17.494], [5.684, 4.349, 13.213], [2.45, 0.537, 17.212], [9.297, 0.408, 18.764], [0.398, 1.379, 15.434], [4.38, 7.515, 18.42], [-0.096, 4.684, 14.311], [8.732, 8.062, 13.55], [3.418, 6.286, 21.535], [5.442, 6.31, 10.703], [6.598, 3.181, 19.192], [6.483, 1.29, 18.03], [3.161, 4.058, 18.245], [8.262, 2.463, 10.899], [7.64, 6.06, 16.682], [1.407, 6.482, 15.248], [3.481, 5.861, 17.035]]}, "run_times": ["melt and quench of 2 cells with the learned potential PET-MAD, 64 runs (174 atoms): 2,757 to 5,370 s each on 4 vCPUs (AMD EPYC, Intel Xeon).", "r²SCAN relaxation, 128 runs (174 atoms): 119 to 1,285 s each on 16 vCPUs (AMD EPYC, Intel Xeon).", "HSE06 single point, 3 runs (174 atoms): 583 to 1,109 s each on 16 vCPUs (AMD EPYC, Intel Xeon)."]}